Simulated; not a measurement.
{"title": "Selective deposition: ZnEt₂ [diethylzinc] on a layer of the inhibitor SiMe₃(NMe₂) [(dimethylamino)trimethylsilane] on amorphous SiO₂ with 4.1 OH per nm²", "layer": {"each_molecule_binds_by": "SiMe₃(NMe₂) + H* → SiC₃H₉* + C₂H₇N", "molecules_in_the_full_cell": 4, "molecules_per_nm2": 2.8, "note": "The layer is taken as given here, whether or not it would form and last at a process's temperature."}, "notation": "A star marks what is bound to the surface, and an inhibitor's group is written as its formula in square brackets.", "series": [{"series": "Selective deposition: ZnEt₂ [diethylzinc] on a layer of SiMe₃(NMe₂) [(dimethylamino)trimethylsilane] on each surface", "what_changes": "the surface"}, {"series": "Selective deposition: each precursor on a layer of SiMe₃(NMe₂) [(dimethylamino)trimethylsilane] on amorphous SiO₂ with 4.1 OH per nm²", "what_changes": "the precursor"}, {"series": "Selective deposition: ZnEt₂ [diethylzinc] on a layer of each inhibitor on amorphous SiO₂ with 4.1 OH per nm²", "what_changes": "the inhibitor"}], "method": {"slab": "The slab was cut from a glass that the learned potential PET-MAD-S 1.6 quenched from the melt, and that r²SCAN+rVV10 relaxed to zero stress. Its lower part is held, and the cut bonds there are capped with H or OH. That potential chose which silanols to condense, and annealed the top, and r²SCAN+rVV10 then chose among several forms. Learned potentials proposed the layer's packing. For this record DFT relaxed all but the 34 held atoms of the slab's 149 (Si₃₃C₁₂H₄₄O₆₀), in a periodic cell of 12.05 by 12.04 Å at 91° (1.45 nm²) that is 30 Å high. Those atoms and that height are the full layer's.", "dft": "Plane-wave PAW DFT, with a cutoff of 540 eV (around which the plane waves fade out), the Γ point alone, Gaussian smearing of 0.01 eV and a dipole correction. Each gas is one molecule in a box, at the same cutoff. Structures were converged on r²SCAN+rVV10's own forces, to 0.05 eV/Å, or at worst 0.1, unless a doubt says otherwise, by our optimiser, in which a learned potential only chooses the next point. Each energy is then a single point with a search for lower electronic states, magnetic ones included. The values in HSE06-D3(BJ), optB88-vdW, rev-vdW-DF2 and ωB97M-V are such single points on r²SCAN+rVV10's structures, and not those methods' own minima or saddles.", "search": "The structures were proposed by the potential PET-MAD (PET-MAD-S 1.6, learned from r²SCAN without spin), with D3(BJ) added. For binding, the whole precursor was dropped on the layer from up to 32 starts, and the lowest were briefly annealed with the layer. A reaction's own start counts as bound too, unless the potential's way in to it has a hump that would hinder it. A lower start behind such a hump is noted, or listed as a reaction if it binds by over 1.8 eV. Each search's energies count from the lowest, in DFT, of a few forms of the layer alone, among them any lower one that it had itself made. These reactions were searched, unless a note says otherwise: up to three sorts with the face itself, at the roomiest places that the layer leaves, and the likeliest of a few sorts of attack on the inhibitor. For each, the precursor was lowered into the layer from up to 32 starts, held with its bonds half made, and annealed. The lowest structures were climbed to saddles, or scanned along those bonds. Where the top was low, the precursor was also drawn back out by stages, to look for a higher point on its way in. DFT then converged the best path's top and its products, but didn't follow the path between them. A saddle has a negative curvature in DFT along the reacting bonds, and may have soft unstable motions besides. Where none was reached, the top is a structure that springs held, without the springs' energy, which can lie above or below the true saddle. Where the way in has a top too, the values are for the one whose free energy at 500 K is estimated to be higher, and each rate takes whichever is higher by its own method and temperature. A second learned potential also annealed some of the best structures, and its structure is used where DFT found that clearly lower. A lower pose or path, or another reaction altogether, may exist.", "states": "All of these are r²SCAN+rVV10's, unless a key names another method. An atom's number is its place in the cell, and a bonded neighbour is any atom within about 1.3 times the sum of the covalent radii, which at a saddle can be a mere contact. Energies count from the surface before the step, with any arriving gas far away. A slab's gap and edges are those of the whole thin slab at its k-points, surface states and underside included, so they aren't the material's own. The dipole is the whole cell's, and is positive where its positive end is on top. The room above a site is the mean distance to the inhibitors' nearest heavy atom from points 1.5, 3 and 4.5 Å above it, each counted up to 6 Å. Positions are those of the precursor and the atoms that hold it, with the vacuum along +z.", "rates": "Rates are by transition-state theory, from each named method's energies on r²SCAN+rVV10's structures, with a value for each temperature. The spread is the range of the methods' logarithms. rev-vdW-DF2 and optB88-vdW are close kin, so their agreement shows little. Gases are ideal, with their translation, rigid rotation, symmetry number and spin. Calculated vibrations are r²SCAN+rVV10's harmonic ones, of the whole molecule and of the surface's light atoms that it engages. A small imaginary one counts as real, and any under 50 cm⁻¹ is raised to that. Estimated vibrations come from a rule of ours, which turns a gas's rigid motions into soft vibrations and is fitted to calculated ones, so their prefactors are only typical ones. On 919 calculated states, most of them outside that fit, it misses the free energy's thermal part by 12% on average (about 13-fold in a rate at 280 °C), and by far more with bulky ligands, so it's shifted to match a like calculated state where there is one. For a bulky precursor that is bonded or reacting on an insulator's layer, that shift instead comes from fits of ours to how tightly its structure is held, made on about 4,000 calculated states. With each face left out in turn, they miss those states' thermal part by 5% on average (about threefold in a rate at 250 °C). They're less sure in the most crowded states, and at a top that is no saddle. Every site is taken to cover 0.2 nm², to match the calculated one, to ignore its neighbours and to trap each molecule that strikes it while it's empty. Desorption follows from that by detailed balance. “At once” marks a constant over kT/h, about 10¹³ s⁻¹, where this theory fails and no spread is given. A reaction's rate is how fast an unreacted site is converted for good, if that were its only reaction. A product can fall back until its by-product leaves, or until a further step uses it up, which is assumed to take a second. Only the time that a site spends unreacted is counted, so a rate can exceed that step's. The rate includes the wait for a molecule, so it can't exceed the collisions, and methods that all reach that limit may still differ on the barrier. Tunnelling, other conformers and a weakly bound molecule's free gliding are left out, so the spread isn't the whole error. These are single steps on an ideal face, and not rates of growth."}, "known_errors": ["This method's transition states missed our check against measurements: r²SCAN+rVV10 put 18 of 19, mostly of small molecules on silicon and metals, lower against the gas than experiments do, and was off by 0.38 eV on average (76% of their mean size, or 3.7 decades in a rate at 250 °C), and rev-vdW-DF2 by 0.30 eV (59%). A second check judged r²SCAN+rVV10's mean errors by pass marks that we fixed beforehand. Its measurements are mostly of small molecules, and its desorptions mostly of weakly bound ones, near 200 K. The 55 free-energy barriers to desorption from metals were 22% off, mostly too high, which passes, but is no better than guessing one value for all (rev-vdW-DF2 was 30% off, mostly too low, and misses). Without Au and Ag r²SCAN+rVV10's error is 32%, which would miss. The 31 on bare oxides and graphite were 18% off, which passes (rev-vdW-DF2 was 29% off, and misses). The 20 prefactors of desorption were 1.5 decades off, mostly too high, which only just passes, but is no better than guessing one value for all. The 16 free-energy barriers to a first reaction on metals were 26% off, mostly too low, which misses (rev-vdW-DF2 was 26% off, mostly too low, and misses). The 14 free-energy barriers to a layer's decomposition on metals were 51% off, mostly too high, which misses, and is no better than guessing one value for all (rev-vdW-DF2 was 50% off, and misses). The worst was four times too high, in a perfect layer that left its fragments no free site, and 3 more layers gave no value. The 10 chances that a precursor reacts at a collision were 4.2 decades off, too high in 8, which misses, and is no better than guessing one value for all (rev-vdW-DF2 was 4.0 decades off, too high in 8, and misses). About half of those references are our estimates from the dose that saturates a face, whereas the calculation is for its best site. The 12 chances that H₂ or CH₄ reacts at a collision with a metal were 1.6 decades off, too high in 12, which passes (rev-vdW-DF2 was 1.0 decades off, too high in 10, and passes). The 43 full layers' densities were 27% off, which misses. On metals the outcome was right for 42 of 43 molecules that react on heating, and 18 of 27 that leave whole, which misses. Another 5 of its slowest cases hadn't ended. No rate was checked for a precursor of Mo, Ru or Hf, on a native oxide, or for any precursor on a layer.", "The layer is one packing in a small periodic cell, on an ideal slab, and a missing molecule repeats in every cell. A real layer has a range of gaps, and boundaries and dirt, and can spread aside to make room. A co-reactant can also change it, as by hydrolysing a silane's remaining ligands. So these numbers don't say whether a real film grows. No barrier in a layer has been checked against a measurement.", "Forty cases on layers were searched again, from another seed and with twice the effort. In r²SCAN+rVV10, 76 bound states moved by 0.06 eV on average (5% of the binding), and three were lower by 0.2 to 0.9 eV. 126 reactions' tops moved by 0.15 eV (13% of their mean distance from the gas's level): 12 were lower by 0.2 to 1.3 eV, and 14 higher by 0.2 to 1.0. So the fastest rate at 250 °C moved over a hundredfold on 17 of 75 faces. Both searches share their potentials and their rules for sites, and can miss the same path.", "Outside the rates, energies are electronic ones, extrapolated to no smearing, with no zero-point, thermal or entropy terms and no spin–orbit coupling. They hold for this slab and coverage, and the slab's size wasn't varied for this case.", "These are calculated steps on ideal slabs, and no forecast of whether or where a film grows, even where the methods agree. A rule that we built on such steps called 22 of 50 published cases of selective deposition rightly (44%), where always saying “no selectivity” gets 25.", "The SiO₂ slab isn't in its lowest form. The values here count from the slab as it was prepared, unless they say otherwise."], "doubts": ["This is one patch of 1.5 nm² of one glass, whose sites differ from each other and from other patches'. It has strained small rings, and hollows about 5 Å deep."], "on_the_full_layer": {"the_layer_alone": {"room_above_the_roomiest_site_Å": 3.2, "gap_eV": {"r²SCAN+rVV10": 5.7, "HSE06-D3(BJ)": 6.59}, "band_edges_from_the_vacuum_eV": {"r²SCAN+rVV10": {"highest_filled": -6.93, "lowest_empty": -1.22}, "HSE06-D3(BJ)": {"highest_filled": -7.57, "lowest_empty": -0.97}}, "dipole_e_Å": 0.06}, "binding": {"value": {"quantity": "adsorption energy of the whole precursor, which is negative where it binds", "eV": {"r²SCAN+rVV10": -0.58, "HSE06-D3(BJ)": -0.59, "optB88-vdW": -0.7, "rev-vdW-DF2": -0.45, "ωB97M-V": -0.63}, "agreement": "The slab's 5 methods with dispersion agree on the sign, and span 0.25 eV, or 43% of r²SCAN+rVV10's value."}, "held_by": "no bond or hydrogen bond, going by distances", "shortest_distances_Å": {"its Zn to an inhibitor's H": 2.63}, "height_of_its_Zn_above_the_undisturbed_layer's_highest_heavy_atom_Å": 0.4, "bader_charge_of_the_bound_molecule_e": 0.0}, "reactions": [{"sort": "exchange of its Et with the face's O–H", "equation": "O–H* + ZnEt₂ → O–ZnEt* + C₂H₆", "outcome": "DFT converged a saddle, which in the learned potential leads from the whole precursor to the products. On the way in between the inhibitors, the potential found no hump that lay above both its own top of the reaction and a level 1.1 eV under the gas.", "values": [{"quantity": "energy of the saddle, from the layer and the gas apart", "eV": {"r²SCAN+rVV10": 0.41, "HSE06-D3(BJ)": 0.57, "optB88-vdW": 0.48, "rev-vdW-DF2": 0.73, "ωB97M-V": 0.46}, "agreement": "The slab's 5 methods with dispersion agree on the sign, and span 0.32 eV, or 78% of r²SCAN+rVV10's value."}, {"quantity": "barrier, from the bound precursor to the saddle", "eV": {"r²SCAN+rVV10": 0.99, "HSE06-D3(BJ)": 1.15, "optB88-vdW": 1.18, "rev-vdW-DF2": 1.19, "ωB97M-V": 1.09}, "agreement": "The slab's 5 methods with dispersion span 0.20 eV, or 20% of r²SCAN+rVV10's value."}, {"quantity": "reaction energy with all the products on the surface, from the layer and the gas apart", "eV": {"r²SCAN+rVV10": -1.5, "HSE06-D3(BJ)": -1.36, "optB88-vdW": -1.49, "rev-vdW-DF2": -1.17, "ωB97M-V": -1.56}, "agreement": "The slab's 5 methods with dispersion agree on the sign, and span 0.39 eV, or 26% of r²SCAN+rVV10's value."}, {"quantity": "reaction energy with its last product in the gas, from the layer and the gas apart", "eV": {"r²SCAN+rVV10": -1.26, "HSE06-D3(BJ)": -1.11, "optB88-vdW": -1.13, "rev-vdW-DF2": -0.95, "ωB97M-V": -1.26}, "agreement": "The slab's 5 methods with dispersion agree on the sign, and span 0.31 eV, or 25% of r²SCAN+rVV10's value."}], "states": [{"state": "the reaction's top", "energy_eV": 0.41, "lengths_Å": {"H93–C159": 1.45, "Zn150–O92": 2.12, "O92–H93": 1.21, "Zn150–C159": 2.15}, "height_of_its_Zn_above_the_undisturbed_layer's_highest_heavy_atom_Å": -1.3, "bonded_neighbours_Å": {"O92": "H93 1.21, Si72 1.60, Zn150 2.12", "H93": "O92 1.21, Zn150 1.83", "Zn150": "H93 1.83, C152 1.94, C159 2.15, O92 2.12", "C159": "H164 1.09, H163 1.10, C158 1.54, Zn150 2.15"}, "bader_charges_e": {"O92": -1.51, "H93": 0.48, "Zn150": 0.97, "C159": -0.42}, "gap_eV": {"r²SCAN+rVV10": 4.67, "HSE06-D3(BJ)": 5.46}, "dipole_e_Å": 0.08}, {"state": "the products on the surface", "energy_eV": -1.5, "lengths_Å": {"H93–C159": 1.09, "Zn150–O92": 1.8, "O92–H93": 3.75, "Zn150–C159": 4.64}, "height_of_its_Zn_above_the_undisturbed_layer's_highest_heavy_atom_Å": -1.1, "bonded_neighbours_Å": {"O92": "Si72 1.59, Zn150 1.80", "H93": "C159 1.09", "Zn150": "O92 1.80, C152 1.92", "C159": "H164 1.09, H93 1.09, H163 1.09, C158 1.52"}, "bader_charges_e": {"O92": -1.5, "H93": -0.02, "Zn150": 1.0, "C159": 0.04}, "gap_eV": {"r²SCAN+rVV10": 5.5, "HSE06-D3(BJ)": 6.27}, "dipole_e_Å": 0.21}, {"state": "the surface without what leaves", "energy_eV": -1.26, "lengths_Å": {"Zn150–O92": 1.8}, "height_of_its_Zn_above_the_undisturbed_layer's_highest_heavy_atom_Å": -1.1, "bonded_neighbours_Å": {"O92": "Si72 1.59, Zn150 1.80", "Zn150": "O92 1.80, C152 1.92"}, "bader_charges_e": {"O92": -1.5, "Zn150": 1.0}, "gap_eV": {"r²SCAN+rVV10": 5.49, "HSE06-D3(BJ)": 6.24}, "dipole_e_Å": 0.24}], "positions_Å": {"the reaction's top": "Si72 8.51 5.66 14.57; O92 7.32 5.85 15.62; H93 6.28 6.46 15.58; Zn150 6.69 7.00 17.28; C151 6.37 7.19 20.19; C152 7.41 7.20 19.07; H153 6.84 7.30 21.18; H154 5.66 8.01 20.09; H155 5.80 6.26 20.22; H156 8.13 6.38 19.22; H157 8.00 8.11 19.11; C158 3.89 7.10 16.72; C159 5.13 7.31 15.83; H160 3.64 6.05 16.79; H161 4.03 7.47 17.74; H162 3.02 7.62 16.31; H163 4.90 6.89 14.84; H164 5.31 8.37 15.63"}}, {"sort": "an attack across the Si–O bond that anchors the inhibitor", "equation": "O–[C₃H₉Si]* + ZnEt₂ → O–ZnEt* + [C₃H₉Si]Et", "outcome": "DFT converged a saddle, which in the learned potential leads from the whole precursor to the products. On the way in between the inhibitors, the potential found no hump that lay above both its own top of the reaction and a level 1.1 eV under the gas.", "values": [{"quantity": "energy of the saddle, from the layer and the gas apart", "eV": {"r²SCAN+rVV10": 1.42, "HSE06-D3(BJ)": 1.53, "optB88-vdW": 1.51, "rev-vdW-DF2": 1.68, "ωB97M-V": 1.38}, "agreement": "The slab's 5 methods with dispersion agree on the sign, and span 0.30 eV, or 21% of r²SCAN+rVV10's value."}, {"quantity": "barrier, from the bound precursor to the saddle", "eV": {"r²SCAN+rVV10": 1.99, "HSE06-D3(BJ)": 2.11, "optB88-vdW": 2.21, "rev-vdW-DF2": 2.14, "ωB97M-V": 2.01}, "agreement": "The slab's 5 methods with dispersion span 0.22 eV, or 11% of r²SCAN+rVV10's value."}, {"quantity": "reaction energy with all the products on the surface, from the layer and the gas apart", "eV": {"r²SCAN+rVV10": -0.47, "HSE06-D3(BJ)": -0.46, "optB88-vdW": -0.47, "rev-vdW-DF2": -0.32, "ωB97M-V": -0.5}, "agreement": "The slab's 5 methods with dispersion agree on the sign, and span 0.18 eV, or 38% of r²SCAN+rVV10's value."}, {"quantity": "reaction energy with its last product in the gas, from the layer and the gas apart", "eV": {"r²SCAN+rVV10": 0.06, "HSE06-D3(BJ)": 0.15, "optB88-vdW": 0.24, "rev-vdW-DF2": 0.15, "ωB97M-V": 0.1}, "agreement": "The slab's 5 methods with dispersion agree on the sign, and span 0.18 eV, about a value near zero."}], "states": [{"state": "the reaction's top", "energy_eV": 1.42, "lengths_Å": {"Si111–C152": 2.19, "Zn150–O96": 2.0, "Si111–O96": 2.0, "Zn150–C152": 2.16}, "height_of_its_Zn_above_the_undisturbed_layer's_highest_heavy_atom_Å": -1.0, "bonded_neighbours_Å": {"O96": "Si74 1.61, Si111 2.00, Zn150 2.00", "Si111": "C116 1.89, C112 1.90, C120 1.91, C152 2.19, O96 2.00", "Zn150": "C159 1.92, C152 2.16, O96 2.00", "C152": "H156 1.09, H157 1.12, C151 1.53, Zn150 2.16, Si111 2.19"}, "bader_charges_e": {"O96": -1.6, "Si111": 2.9, "Zn150": 1.0, "C152": -0.57}, "gap_eV": {"r²SCAN+rVV10": 4.27, "HSE06-D3(BJ)": 5.07}, "dipole_e_Å": -0.04}, {"state": "the products on the surface", "energy_eV": -0.47, "lengths_Å": {"Si111–C152": 1.88, "Zn150–O96": 1.8, "Si111–O96": 4.18, "Zn150–C152": 3.44}, "height_of_its_Zn_above_the_undisturbed_layer's_highest_heavy_atom_Å": -1.4, "bonded_neighbours_Å": {"O96": "Si74 1.58, Zn150 1.80", "Si111": "C120 1.87, C116 1.88, C112 1.88, C152 1.88", "Zn150": "O96 1.80, C159 1.91", "C152": "H156 1.10, H157 1.10, C151 1.53, Si111 1.88"}, "bader_charges_e": {"O96": -1.52, "Si111": 2.93, "Zn150": 1.04, "C152": -0.69}, "gap_eV": {"r²SCAN+rVV10": 5.01, "HSE06-D3(BJ)": 5.82}, "dipole_e_Å": -0.06}, {"state": "the surface without what leaves", "energy_eV": 0.06, "lengths_Å": {"Zn150–O96": 1.8}, "height_of_its_Zn_above_the_undisturbed_layer's_highest_heavy_atom_Å": -1.4, "bonded_neighbours_Å": {"O96": "Si74 1.58, Zn150 1.80", "Zn150": "O96 1.80, C159 1.91"}, "bader_charges_e": {"O96": -1.52, "Zn150": 1.03}, "gap_eV": {"r²SCAN+rVV10": 5.03, "HSE06-D3(BJ)": 5.82}, "dipole_e_Å": -0.04}]}], "rates": {"celsius": [150, 250, 350], "gas_pressure_Pa": 10, "log10_collisions_with_a_site_per_second": [4.4, 4.3, 4.3], "the_whole_molecule": {"vibrations": "estimated", "entropy_of_adsorption_J_per_mol_K_at_250_C_and_1_bar": -170, "desorption": {"log10_prefactor_per_second_at_250_C": 17.0, "arrhenius_activation_energy_eV_at_250_C": {"r²SCAN+rVV10": 0.46, "optB88-vdW": 0.59, "HSE06-D3(BJ)": 0.47, "ωB97M-V": 0.52}, "log10_rate_constant_per_second": {"r²SCAN+rVV10": [11.4, 12.5, "at once"], "rev-vdW-DF2": [12.9, "at once", "at once"], "optB88-vdW": [9.9, 11.3, 12.2], "HSE06-D3(BJ)": [11.3, 12.4, "at once"], "ωB97M-V": [10.8, 12.0, 12.8], "spread": [3.0, null, null]}}, "log10_share_of_sites_taken_if_it_did_not_react": {"r²SCAN+rVV10": [-7.1, -8.2, -8.9], "rev-vdW-DF2": [-8.6, -9.4, -10.0], "optB88-vdW": [-5.6, -7.0, -7.9], "HSE06-D3(BJ)": [-7.0, -8.1, -8.9], "ωB97M-V": [-6.4, -7.7, -8.5], "spread": [3.0, 2.4, 2.1]}}, "reactions": [{"equation": "O–H* + ZnEt₂ → O–ZnEt* + C₂H₆", "vibrations": "calculated and estimated", "over_its_transition_state_from_the_bound_molecule": {"log10_prefactor_per_second_at_250_C": 11.3, "arrhenius_activation_energy_eV_at_250_C": {"r²SCAN+rVV10": 0.88, "rev-vdW-DF2": 1.08, "optB88-vdW": 1.07, "HSE06-D3(BJ)": 1.05, "ωB97M-V": 0.98}, "log10_rate_constant_per_second": {"r²SCAN+rVV10": [0.8, 2.8, 4.2], "rev-vdW-DF2": [-1.5, 0.9, 2.6], "optB88-vdW": [-1.5, 0.9, 2.6], "HSE06-D3(BJ)": [-1.2, 1.2, 2.8], "ωB97M-V": [-0.4, 1.8, 3.3], "spread": [2.3, 1.9, 1.6]}}, "log10_reverse_rate_constant_per_second": {"r²SCAN+rVV10": [-9.3, -5.2, -2.4], "rev-vdW-DF2": [-9.1, -5.0, -2.3], "optB88-vdW": [-10.0, -5.7, -2.9], "HSE06-D3(BJ)": [-9.5, -5.3, -2.5], "ωB97M-V": [-10.5, -6.2, -3.3], "spread": [1.4, 1.2, 1.0]}, "desorption_of_its_by_product": {"log10_rate_constant_per_second": {"r²SCAN+rVV10": ["at once", "at once", "at once"], "rev-vdW-DF2": ["at once", "at once", "at once"], "optB88-vdW": [12.4, 13.0, "at once"], "HSE06-D3(BJ)": ["at once", "at once", "at once"], "ωB97M-V": ["at once", "at once", "at once"]}}, "log10_chance_that_a_colliding_molecule_reacts_before_it_leaves": {"r²SCAN+rVV10": [-10.6, -9.7, -9.0], "rev-vdW-DF2": [-14.5, -12.8, -11.7], "optB88-vdW": [-11.4, -10.4, -9.6], "HSE06-D3(BJ)": [-12.5, -11.2, -10.3], "ωB97M-V": [-11.2, -10.2, -9.4], "spread": [3.9, 3.1, 2.7]}, "log10_rate_per_site_per_second_if_it_were_the_only_reaction": {"r²SCAN+rVV10": [-6.3, -5.4, -4.8], "rev-vdW-DF2": [-10.1, -8.5, -7.4], "optB88-vdW": [-7.1, -6.0, -5.3], "HSE06-D3(BJ)": [-8.1, -6.9, -6.0], "ωB97M-V": [-6.9, -5.9, -5.2], "spread": [3.8, 3.1, 2.6]}}, {"equation": "O–[C₃H₉Si]* + ZnEt₂ → O–ZnEt* + [C₃H₉Si]Et, where the inhibitor's group is in square brackets", "vibrations": "estimated", "over_its_transition_state_from_the_bound_molecule": {"log10_prefactor_per_second_at_250_C": 11.1, "log10_rate_constant_per_second": {"r²SCAN+rVV10": [-12.4, -7.9, -4.9], "rev-vdW-DF2": [-14.1, -9.3, -6.0], "optB88-vdW": [-15.0, -10.0, -6.6], "HSE06-D3(BJ)": [-13.9, -9.1, -5.9], "ωB97M-V": [-12.6, -8.1, -5.0], "spread": [2.6, 2.1, 1.7]}}, "log10_rate_per_site_per_second_if_it_were_the_only_reaction": {"r²SCAN+rVV10": [-19.5, -16.1, -13.8], "rev-vdW-DF2": [-22.7, -18.7, -16.0], "optB88-vdW": [-20.6, -17.0, -14.5], "HSE06-D3(BJ)": [-20.8, -17.2, -14.7], "ωB97M-V": [-19.1, -15.8, -13.5], "spread": [3.6, 2.9, 2.5]}}]}}, "on_the_layer_with_one_molecule_missing": {"the_layer_alone": {"room_above_the_roomiest_site_Å": 4.3, "gap_eV": {"r²SCAN+rVV10": 5.64, "HSE06-D3(BJ)": 6.53}, "band_edges_from_the_vacuum_eV": {"r²SCAN+rVV10": {"highest_filled": -7.07, "lowest_empty": -1.43}, "HSE06-D3(BJ)": {"highest_filled": -7.71, "lowest_empty": -1.18}}, "dipole_e_Å": -0.1}, "binding": {"value": {"quantity": "adsorption energy of the whole precursor, which is negative where it binds", "eV": {"r²SCAN+rVV10": -0.78, "HSE06-D3(BJ)": -0.77, "optB88-vdW": -0.9, "rev-vdW-DF2": -0.62, "ωB97M-V": -0.84}, "agreement": "The slab's 5 methods with dispersion agree on the sign, and span 0.28 eV, or 36% of r²SCAN+rVV10's value."}, "held_by": "no bond or hydrogen bond, going by distances", "shortest_distances_Å": {"its Zn to the face's O": 2.57}, "height_of_its_Zn_above_the_undisturbed_layer's_highest_heavy_atom_Å": -0.1, "bader_charge_of_the_bound_molecule_e": 0.0}, "reactions": [{"sort": "exchange of its Et with the face's O–H", "equation": "O–H* + ZnEt₂ → O–ZnEt* + C₂H₆", "outcome": "DFT converged a saddle, which in the learned potential leads from the whole precursor to the products. On the way in between the inhibitors, the potential found no hump that lay above both its own top of the reaction and a level 1.1 eV under the gas.", "values": [{"quantity": "energy of the saddle, from the layer and the gas apart", "eV": {"r²SCAN+rVV10": 0.16, "HSE06-D3(BJ)": 0.2, "optB88-vdW": 0.1, "rev-vdW-DF2": 0.33, "ωB97M-V": 0.28}, "agreement": "The slab's 5 methods with dispersion agree on the sign, and span 0.23 eV, or 144% of r²SCAN+rVV10's value."}, {"quantity": "barrier, from the bound precursor to the saddle", "eV": {"r²SCAN+rVV10": 0.94, "HSE06-D3(BJ)": 0.98, "optB88-vdW": 1.0, "rev-vdW-DF2": 0.96, "ωB97M-V": 1.11}, "agreement": "The slab's 5 methods with dispersion span 0.17 eV, or 18% of r²SCAN+rVV10's value."}, {"quantity": "reaction energy with all the products on the surface, from the layer and the gas apart", "eV": {"r²SCAN+rVV10": -1.7, "HSE06-D3(BJ)": -1.64, "optB88-vdW": -1.76, "rev-vdW-DF2": -1.45, "ωB97M-V": -1.7}, "agreement": "The slab's 5 methods with dispersion agree on the sign, and span 0.31 eV, or 18% of r²SCAN+rVV10's value."}, {"quantity": "reaction energy with its last product in the gas, from the layer and the gas apart", "eV": {"r²SCAN+rVV10": -1.35, "HSE06-D3(BJ)": -1.31, "optB88-vdW": -1.37, "rev-vdW-DF2": -1.19, "ωB97M-V": -1.34}, "agreement": "The slab's 5 methods with dispersion agree on the sign, and span 0.18 eV, or 13% of r²SCAN+rVV10's value."}], "states": [{"state": "the reaction's top", "energy_eV": 0.16, "lengths_Å": {"H98–C140": 1.44, "Zn138–O97": 2.12, "O97–H98": 1.23, "Zn138–C140": 2.12}, "height_of_its_Zn_above_the_undisturbed_layer's_highest_heavy_atom_Å": -0.3, "bonded_neighbours_Å": {"O97": "H98 1.23, Si79 1.60, Zn138 2.12", "H98": "O97 1.23, Zn138 1.80", "Zn138": "H98 1.80, C147 1.93, C140 2.12, O97 2.12", "C140": "H144 1.10, H145 1.10, C139 1.53, Zn138 2.12"}, "bader_charges_e": {"O97": -1.49, "H98": 0.46, "Zn138": 0.95, "C140": -0.41}, "gap_eV": {"r²SCAN+rVV10": 4.78, "HSE06-D3(BJ)": 5.59}, "dipole_e_Å": 0.12}, {"state": "the products on the surface", "energy_eV": -1.7, "lengths_Å": {"H98–C140": 1.09, "Zn138–O97": 1.79, "O97–H98": 4.59, "Zn138–C140": 3.21}, "height_of_its_Zn_above_the_undisturbed_layer's_highest_heavy_atom_Å": -1.2, "bonded_neighbours_Å": {"O97": "Si79 1.59, Zn138 1.79", "H98": "C140 1.09", "Zn138": "O97 1.79, C147 1.91", "C140": "H98 1.09, H144 1.09, H145 1.09, C139 1.52"}, "bader_charges_e": {"O97": -1.49, "H98": -0.02, "Zn138": 1.0, "C140": 0.04}, "gap_eV": {"r²SCAN+rVV10": 5.47, "HSE06-D3(BJ)": 6.27}, "dipole_e_Å": 0.1}, {"state": "the surface without what leaves", "energy_eV": -1.35, "lengths_Å": {"Zn138–O97": 1.79}, "height_of_its_Zn_above_the_undisturbed_layer's_highest_heavy_atom_Å": -1.2, "bonded_neighbours_Å": {"O97": "Si79 1.59, Zn138 1.79", "Zn138": "O97 1.79, C147 1.90"}, "bader_charges_e": {"O97": -1.49, "Zn138": 0.99}, "gap_eV": {"r²SCAN+rVV10": 5.52, "HSE06-D3(BJ)": 6.32}, "dipole_e_Å": 0.1}], "positions_Å": {"the reaction's top": "Si79 11.25 6.53 14.88; O97 11.46 5.33 15.93; H98 10.80 5.25 16.96; Zn138 12.34 5.49 17.86; C139 9.57 6.61 18.52; C140 10.28 5.27 18.30; H141 8.72 6.52 19.21; H142 10.24 7.37 18.93; H143 9.18 7.01 17.58; H144 9.57 4.53 17.91; H145 10.59 4.84 19.26; C146 14.82 6.90 17.38; C147 14.20 5.80 18.24; H148 14.71 6.69 16.31; H149 14.36 7.87 17.56; H150 15.90 7.01 17.57; H151 14.72 4.84 18.07; H152 14.33 6.02 19.30"}}, {"sort": "an attack across the Si–O bond that anchors the inhibitor", "equation": "O–[C₃H₉Si]* + ZnEt₂ → O–ZnEt* + [C₃H₉Si]Et", "outcome": "DFT converged a saddle, which in the learned potential leads from the whole precursor to the products. On the way in between the inhibitors, the potential found no hump that lay above both its own top of the reaction and a level 1.1 eV under the gas.", "values": [{"quantity": "energy of the saddle, from the layer and the gas apart", "eV": {"r²SCAN+rVV10": 1.42, "HSE06-D3(BJ)": 1.58, "optB88-vdW": 1.53, "rev-vdW-DF2": 1.75, "ωB97M-V": 1.4}, "agreement": "The slab's 5 methods with dispersion agree on the sign, and span 0.35 eV, or 25% of r²SCAN+rVV10's value."}, {"quantity": "barrier, from the bound precursor to the saddle", "eV": {"r²SCAN+rVV10": 2.21, "HSE06-D3(BJ)": 2.35, "optB88-vdW": 2.43, "rev-vdW-DF2": 2.37, "ωB97M-V": 2.24}, "agreement": "The slab's 5 methods with dispersion span 0.22 eV, or 10% of r²SCAN+rVV10's value."}, {"quantity": "reaction energy with all the products on the surface, from the layer and the gas apart", "eV": {"r²SCAN+rVV10": -0.52, "HSE06-D3(BJ)": -0.47, "optB88-vdW": -0.53, "rev-vdW-DF2": -0.29, "ωB97M-V": -0.54}, "agreement": "The slab's 5 methods with dispersion agree on the sign, and span 0.25 eV, or 48% of r²SCAN+rVV10's value."}, {"quantity": "reaction energy with its last product in the gas, from the layer and the gas apart", "eV": {"r²SCAN+rVV10": 0.05, "HSE06-D3(BJ)": 0.19, "optB88-vdW": 0.27, "rev-vdW-DF2": 0.21, "ωB97M-V": 0.1}, "agreement": "The slab's 5 methods with dispersion agree on the sign, and span 0.22 eV, about a value near zero."}], "states": [{"state": "the reaction's top", "energy_eV": 1.42, "lengths_Å": {"Si112–C140": 2.26, "Zn138–O96": 1.98, "Si112–O96": 1.92, "Zn138–C140": 2.17}, "height_of_its_Zn_above_the_undisturbed_layer's_highest_heavy_atom_Å": -0.8, "bonded_neighbours_Å": {"O96": "Si74 1.62, Si112 1.92, Zn138 1.98", "Si112": "C113 1.88, C117 1.92, C121 1.94, C140 2.26, O96 1.92", "Zn138": "C147 1.94, C140 2.17, O96 1.98", "C140": "H145 1.09, H144 1.10, C139 1.54, Zn138 2.17, Si112 2.26"}, "bader_charges_e": {"O96": -1.62, "Si112": 2.89, "Zn138": 1.01, "C140": -0.53}, "gap_eV": {"r²SCAN+rVV10": 3.7, "HSE06-D3(BJ)": 4.47}, "dipole_e_Å": -0.34}, {"state": "the products on the surface", "energy_eV": -0.52, "lengths_Å": {"Si112–C140": 1.89, "Zn138–O96": 1.81, "Si112–O96": 3.81, "Zn138–C140": 3.27}, "height_of_its_Zn_above_the_undisturbed_layer's_highest_heavy_atom_Å": -1.1, "bonded_neighbours_Å": {"O96": "Si74 1.58, Zn138 1.81", "Si112": "C117 1.87, C113 1.87, C121 1.88, C140 1.89", "Zn138": "O96 1.81, C147 1.91", "C140": "H145 1.09, H144 1.10, C139 1.53, Si112 1.89"}, "bader_charges_e": {"O96": -1.53, "Si112": 2.93, "Zn138": 1.01, "C140": -0.68}, "gap_eV": {"r²SCAN+rVV10": 4.9, "HSE06-D3(BJ)": 5.68}, "dipole_e_Å": -0.25}, {"state": "the surface without what leaves", "energy_eV": 0.05, "lengths_Å": {"Zn138–O96": 1.8}, "height_of_its_Zn_above_the_undisturbed_layer's_highest_heavy_atom_Å": -1.0, "bonded_neighbours_Å": {"O96": "Si74 1.58, Zn138 1.80", "Zn138": "O96 1.80, C147 1.91"}, "bader_charges_e": {"O96": -1.52, "Zn138": 1.01}, "gap_eV": {"r²SCAN+rVV10": 5.13, "HSE06-D3(BJ)": 5.89}, "dipole_e_Å": -0.19}]}], "rates": {"celsius": [150, 250, 350], "gas_pressure_Pa": 10, "log10_collisions_with_a_site_per_second": [4.4, 4.3, 4.3], "the_whole_molecule": {"vibrations": "estimated", "entropy_of_adsorption_J_per_mol_K_at_250_C_and_1_bar": -170, "desorption": {"log10_prefactor_per_second_at_250_C": 17.0, "arrhenius_activation_energy_eV_at_250_C": {"r²SCAN+rVV10": 0.67, "rev-vdW-DF2": 0.51, "optB88-vdW": 0.79, "HSE06-D3(BJ)": 0.66, "ωB97M-V": 0.72}, "log10_rate_constant_per_second": {"r²SCAN+rVV10": [9.0, 10.5, 11.5], "rev-vdW-DF2": [10.9, 12.1, 12.9], "optB88-vdW": [7.6, 9.4, 10.6], "HSE06-D3(BJ)": [9.1, 10.6, 11.6], "ωB97M-V": [8.4, 10.0, 11.1], "spread": [3.3, 2.7, 2.3]}}, "log10_share_of_sites_taken_if_it_did_not_react": {"r²SCAN+rVV10": [-4.6, -6.2, -7.3], "rev-vdW-DF2": [-6.5, -7.8, -8.6], "optB88-vdW": [-3.2, -5.1, -6.3], "HSE06-D3(BJ)": [-4.7, -6.3, -7.4], "ωB97M-V": [-4.0, -5.7, -6.9], "spread": [3.3, 2.7, 2.3]}}, "reactions": [{"equation": "O–H* + ZnEt₂ → O–ZnEt* + C₂H₆", "vibrations": "calculated and estimated", "over_its_transition_state_from_the_bound_molecule": {"log10_prefactor_per_second_at_250_C": 12.2, "arrhenius_activation_energy_eV_at_250_C": {"r²SCAN+rVV10": 0.83, "rev-vdW-DF2": 0.84, "optB88-vdW": 0.89, "HSE06-D3(BJ)": 0.86, "ωB97M-V": 1.0}, "log10_rate_constant_per_second": {"r²SCAN+rVV10": [2.3, 4.2, 5.4], "rev-vdW-DF2": [2.1, 4.0, 5.3], "optB88-vdW": [1.6, 3.6, 5.0], "HSE06-D3(BJ)": [1.9, 3.8, 5.2], "ωB97M-V": [0.3, 2.5, 4.1], "spread": [2.0, 1.7, 1.3]}}, "log10_reverse_rate_constant_per_second": {"r²SCAN+rVV10": [-8.0, -4.0, -1.3], "rev-vdW-DF2": [-7.1, -3.3, -0.8], "optB88-vdW": [-8.1, -4.1, -1.4], "HSE06-D3(BJ)": [-7.7, -3.8, -1.2], "ωB97M-V": [-9.4, -5.2, -2.3], "spread": [2.3, 1.9, 1.5]}, "desorption_of_its_by_product": {"log10_prefactor_per_second_at_250_C": 15.3, "arrhenius_activation_energy_eV_at_250_C": {"r²SCAN+rVV10": 0.25, "optB88-vdW": 0.3, "ωB97M-V": 0.27}, "log10_rate_constant_per_second": {"r²SCAN+rVV10": [12.4, 12.9, "at once"], "rev-vdW-DF2": ["at once", "at once", "at once"], "optB88-vdW": [11.7, 12.4, 12.9], "HSE06-D3(BJ)": [12.6, "at once", "at once"], "ωB97M-V": [12.1, 12.7, "at once"]}}, "log10_chance_that_a_colliding_molecule_reacts_before_it_leaves": {"r²SCAN+rVV10": [-6.7, -6.4, -6.1], "rev-vdW-DF2": [-8.8, -8.0, -7.5], "optB88-vdW": [-6.0, -5.8, -5.7], "HSE06-D3(BJ)": [-7.2, -6.8, -6.4], "ωB97M-V": [-8.1, -7.5, -7.0], "spread": [2.8, 2.2, 1.8]}, "log10_rate_per_site_per_second_if_it_were_the_only_reaction": {"r²SCAN+rVV10": [-2.3, -2.1, -1.8], "rev-vdW-DF2": [-4.4, -3.7, -3.2], "optB88-vdW": [-1.7, -1.5, -1.4], "HSE06-D3(BJ)": [-2.9, -2.5, -2.2], "ωB97M-V": [-3.7, -3.2, -2.8], "spread": [2.7, 2.2, 1.8]}}, {"equation": "O–[C₃H₉Si]* + ZnEt₂ → O–ZnEt* + [C₃H₉Si]Et, where the inhibitor's group is in square brackets", "vibrations": "estimated", "over_its_transition_state_from_the_bound_molecule": {"log10_prefactor_per_second_at_250_C": 11.0, "log10_rate_constant_per_second": {"r²SCAN+rVV10": [-15.2, -10.2, -6.8], "rev-vdW-DF2": [-17.2, -11.8, -8.1], "optB88-vdW": [-17.9, -12.4, -8.7], "HSE06-D3(BJ)": [-17.0, -11.7, -8.0], "ωB97M-V": [-15.6, -10.5, -7.1], "spread": [2.7, 2.2, 1.9]}}, "log10_rate_per_site_per_second_if_it_were_the_only_reaction": {"r²SCAN+rVV10": [-19.9, -16.5, -14.1], "rev-vdW-DF2": [-23.7, -19.6, -16.7], "optB88-vdW": [-21.2, -17.5, -15.0], "HSE06-D3(BJ)": [-21.7, -18.0, -15.4], "ωB97M-V": [-19.6, -16.2, -13.9], "spread": [4.1, 3.4, 2.8]}}]}}, "run_times": ["annealing of the layer with the learned potential PET-MAD and D3(BJ), 2 runs (137 to 149 atoms): 374 to 556 s each on 16 vCPUs (AMD EPYC).", "search for the precursor's poses on the layer with the learned potential PET-MAD and D3(BJ), 2 runs (152 to 164 atoms): 836 to 1,094 s each on 16 vCPUs (AMD EPYC).", "search for the precursor's reaction in the layer with the learned potential PET-MAD and D3(BJ), 4 runs (152 to 164 atoms): 3,141 to 4,359 s each on 16 vCPUs (AMD EPYC).", "r²SCAN+rVV10 relaxation of a molecule in the DFT code, with the learned potential PET-MAD choosing the steps, 4 runs (8 to 20 atoms): 22 to 46 s each on 8 vCPUs (AMD EPYC).", "r²SCAN+rVV10 single point of a molecule in the DFT code, with a search for lower electronic states, 4 runs (8 to 20 atoms): 32 to 51 s each on 8 vCPUs (AMD EPYC).", "r²SCAN+rVV10 relaxation, with the learned potential PET-MAD choosing the steps, 20 runs (132 to 164 atoms): 31 to 161 s each on 16 vCPUs (AMD EPYC, Intel Xeon).", "anneals by molecular dynamics, and relaxations with a learned potential, and not DFT, 6 runs (152 to 164 atoms): 153 to 263 s each on one shared H100.", "r²SCAN+rVV10 single point, with a search for lower electronic states, 16 runs (132 to 164 atoms): 58 to 170 s each on 16 vCPUs (AMD EPYC, Intel Xeon).", "r²SCAN+rVV10 search for a saddle in the DFT code, with the learned potential PET-MAD choosing the steps, 5 runs (152 to 164 atoms): 79 to 298 s each on 16 vCPUs (AMD EPYC, Intel Xeon).", "rev-vdW-DF2 single point, with a search for lower electronic states, 2 runs (137 to 149 atoms): 59 to 65 s each on 16 vCPUs (AMD EPYC).", "optB88-vdW single point, with a search for lower electronic states, 2 runs (137 to 149 atoms): 66 to 127 s each on 16 vCPUs (Intel Xeon).", "HSE06-D3(BJ) single point, with a search for lower electronic states, 2 runs (137 to 149 atoms): 14 to 16 s each on one H200.", "ωB97M-V single point, with a search for lower electronic states, 2 runs (137 to 149 atoms): 24 to 26 s each on one H200.", "rev-vdW-DF2 single point of a molecule in the DFT code, with a search for lower electronic states, 4 runs (8 to 20 atoms): 23 to 38 s each on 8 vCPUs (AMD EPYC, Intel Xeon).", "optB88-vdW single point of a molecule in the DFT code, with a search for lower electronic states, 4 runs (8 to 20 atoms): 23 to 36 s each on 8 vCPUs (AMD EPYC, Intel Xeon).", "HSE06-D3(BJ) single point of a molecule in the DFT code, with a search for lower electronic states, 4 runs (8 to 20 atoms): 26 to 126 s each on 8 vCPUs (AMD EPYC, Intel Xeon).", "ωB97M-V single point of a molecule in the DFT code, with a search for lower electronic states, 4 runs (8 to 20 atoms): 82 to 293 s each on 8 vCPUs (AMD EPYC, Intel Xeon).", "rev-vdW-DF2 single points on 7 structures in the DFT code, with a search for lower electronic states, 2 runs (152 to 164 atoms): 321 to 790 s each on 16 vCPUs (AMD EPYC, Intel Xeon).", "optB88-vdW single points on 7 structures in the DFT code, with a search for lower electronic states, 2 runs (152 to 164 atoms): 262 to 398 s each on 16 vCPUs (AMD EPYC).", "HSE06-D3(BJ) single points on 7 structures in the DFT code, with a search for lower electronic states, 2 runs (152 to 164 atoms): 1,700 to 1,746 s each on 16 vCPUs (AMD EPYC, Intel Xeon).", "ωB97M-V single points on 7 structures in the DFT code, with a search for lower electronic states, 2 runs (152 to 164 atoms): 3,900 to 9,367 s each on 16 vCPUs (AMD EPYC, Intel Xeon).", "r²SCAN+rVV10 force constants by finite differences in the DFT code, 6 runs (137 to 164 atoms): 168 to 1,366 s each on 16 vCPUs (AMD EPYC, Intel Xeon).", "r²SCAN+rVV10 force constants by finite differences in the DFT code (15 atoms): 476 s on 8 vCPUs (AMD EPYC)."]}